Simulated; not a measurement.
{"material": "amorphous Ge₃₆Sb₂₈Se₃₆", "family": "infrared chalcogenide glasses", "design": {"base": "Se", "second": "Ge", "second_percent": 36, "third": "Sb", "third_percent": 28, "fourth": null, "fourth_percent": 0}, "nominal_atomic_percent": {"Ge": 36.0, "Sb": 28.0, "Se": 36.0}, "method": "One cell of this glass, which learned potentials quenched from the melt and DFT then relaxed. One cell's values scatter about the glass's. The melts were cooled under a load, which was chosen to bring six trial glasses near their measured densities. So fast a quench leaves more disorder than a real glass has, and the composition may really crystallise or unmix. VASP then calculated the cells in r²SCAN+rVV10 at one k-point, without spin. A cell counts as relaxed if no force is over 0.15 eV/Å. A learned potential proposes how the ions follow a strain or a field, and directions in which it slides are pinned. That can leave one cell's modulus a fifth too high. The moduli are Voigt's averages, an upper bound. Neighbours are counted within 0.4 Å of the sum of their covalent radii but not across four-membered rings, and their means are over the atoms. The mean bond length averages each kind of bond's median. The formation energy is from the elements' crystals and molecules, whose runs had their own cutoff and k-meshes, with no correction. The electrons' responses are plain r²SCAN's. The spectrum is of independent electrons on a finer mesh, with the empty bands raised by HSE06's shift. Tauc's line is fitted where α is 100,000 to 400,000 per cm. The index is at 1550 nm, from that spectrum alone. The index leaves out the defects' absorption, below the Tauc gap or under 0.25 eV in r²SCAN. A nearly gapless cell's index can be a fifth from the others'.", "check_against_measurements": {"summary": "Against measurements on chalcogenide films and glasses, this method's mean error, and its root-mean-square error in a change, were: density 3% low and 4% (32 cases, and 1 with no value); Young's modulus 14% low and 20% (32 cases); index 7% high and 11% (18 cases); dielectric constant κ 4% high and 24% (8 cases, and 2 with no value); Tauc gap 22% low and 29% (27 cases). Over amorphous materials of all sorts, they were 1% high and 2% for 50 bond lengths, and 1% high and 13% for 53 coordination numbers. Between like materials the Tauc gap did no better than predicting no change. There were too few cases to judge dielectric constant κ. No formation energy or thermal conductivity was compared.", "properties": {"density": {"bar": "met", "least_change_taken_as_resolved": "10%"}, "Young's modulus": {"bar": "missed, with an error in a change of 20%, against a bar of 13% and 44% for predicting no change", "least_change_taken_as_resolved": "22%"}, "refractive index": {"bar": "missed, with an error in a change of 11%, against a bar of 3.5% and 22% for predicting no change", "least_change_taken_as_resolved": "13%"}, "mean bond length": {"bar": "missed, with an error in a change of 2.7% among films, against a bar of 2% and 22% for predicting no change", "least_change_taken_as_resolved": "4%"}, "mean coordination number": {"bar": "missed, with an error in a change of 13% (15% among films), against a bar of 10% and 69% for predicting no change", "least_change_taken_as_resolved": "17%"}}, "failed": {"Tauc gap, between like materials": "an error in a change of 29%, against a bar of 9% and 24% for predicting no change"}}, "atoms_in_the_cell": {"Ge": 36, "Sb": 28, "Se": 36}, "density_g_per_cm3": 5.268, "youngs_modulus_gpa": 31.884, "mean_coordination": 3.06, "mean_bond_length_angstrom": 2.605, "formation_energy_ev_per_atom": -0.029, "refractive_index": 4.544, "tauc_gap_ev": 0.38, "bulk_modulus_gpa": 21.627, "shear_modulus_gpa": 12.71, "hse06_gap_between_levels_at_gamma_ev": 0.65, "failures": ["It gave no response to a field. Its Born charges missed their sum rule by over 0.1 e an atom, as a stalled run's can, and it is left out."], "structure_from_the_learned_potential": {"cubic_cell_side_angstrom": 14.007, "positions_angstrom": {"Ge": [[10.877, 3.669, 12.223], [3.969, 0.046, 13.408], [6.479, 2.642, 3.457], [5.141, 8.612, 10.908], [6.541, 2.497, 13.693], [8.3, 9.955, 3.764], [3.05, 9.503, 1.758], [9.524, 6.261, 10.17], [6.314, 4.63, 8.605], [1.816, 7.857, 5.836], [1.737, 9.676, 9.529], [11.018, 1.842, 10.496], [4.452, 0.97, 3.538], [7.313, 0.592, 6.745], [13.55, 6.406, 9.062], [0.011, 0.667, 11.57], [9.825, 2.143, 8.274], [13.653, 10.834, 0.808], [12.446, 8.366, 7.992], [8.41, 6.717, 12.299], [12.208, 7.191, 13.548], [7.623, 12.35, 12.174], [11.036, 12.042, 9.881], [6.171, 9.592, 4.986], [4.599, 6.201, 3.384], [0.605, 2.442, 13.293], [13.991, 8.966, 13.246], [1.785, 4.321, 4.191], [4.619, 11.724, 5.79], [6.052, 1.159, 10.728], [11.501, 0.481, 7.248], [9.649, 2.032, 4.389], [4.905, 8.61, 3.067], [0.901, 13.842, 1.732], [6.678, 7.018, 7.766], [9.863, 8.077, 13.823]], "Sb": [[6.544, 11.1, 0.513], [7.379, 10.923, 8.335], [2.047, 12.643, 3.794], [9.051, 8.154, 8.404], [11.318, 9.369, 10.272], [3.63, 4.434, 0.194], [11.548, 13.659, 12.004], [2.921, 6.34, 7.83], [11.13, 11.506, 1.343], [11.561, 9.1, 2.857], [6.388, 8.284, 0.902], [11.994, 5.853, 11.187], [2.161, 0.073, 6.976], [5.601, 6.363, 12.366], [8.895, 7.705, 2.311], [0.817, 10.079, 3.107], [10.506, 10.304, 5.22], [0.053, 4.273, 7.539], [2.481, 1.765, 9.223], [11.179, 4.329, 7.156], [5.34, 1.986, 8.214], [4.617, 8.627, 8.287], [7.468, 9.805, 10.994], [10.707, 7.508, 6.139], [13.259, 12.945, 4.606], [11.934, 3.422, 4.509], [2.56, 8.115, 13.501], [13.015, 5.292, 1.382]], "Se": [[4.706, 4.978, 10.322], [1.952, 1.956, 1.225], [2.462, 5.903, 2.151], [5.326, 12.929, 11.373], [6.944, 7.256, 5.42], [10.05, 10.392, 13.243], [1.933, 13.641, 10.666], [5.907, 0.417, 0.909], [4.379, 2.26, 12.156], [0.896, 12.577, 13.729], [13.353, 2.389, 9.948], [12.409, 12.383, 7.975], [0.386, 9.501, 7.187], [3.306, 1.979, 5.715], [7.711, 2.949, 5.631], [10.082, 13.837, 5.272], [6.264, 4.824, 2.301], [8.828, 12.913, 9.374], [3.931, 5.065, 5.352], [9.168, 4.71, 13.554], [12.32, 2.969, 0.119], [13.796, 10.26, 11.146], [6.084, 13.509, 4.731], [5.15, 12.357, 8.091], [8.419, 4.168, 9.732], [10.944, 5.254, 2.908], [1.452, 4.564, 12.645], [13.665, 1.101, 6.082], [3.477, 10.002, 11.96], [12.677, 0.295, 2.471], [1.567, 7.21, 10.11], [8.043, 1.385, 11.994], [8.108, 11.898, 2.407], [8.484, 1.824, 2.329], [4.144, 11.636, 1.453], [0.172, 6.011, 5.327]]}}, "structure_relaxed_by_dft": {"cubic_cell_side_angstrom": 14.086, "positions_angstrom": {"Ge": [[10.951, 3.736, 12.227], [3.943, 14.062, 13.469], [6.504, 2.657, 3.59], [5.158, 8.749, 10.906], [6.398, 2.532, 13.689], [8.286, 10.106, 3.813], [3.126, 9.566, 1.886], [9.55, 6.434, 10.315], [6.456, 4.765, 8.412], [1.991, 7.827, 5.95], [1.844, 9.717, 9.585], [11.102, 1.924, 10.484], [4.414, 0.988, 3.554], [6.717, 13.965, 7.041], [13.656, 6.46, 9.056], [0.02, 0.756, 11.594], [9.797, 2.357, 8.321], [13.713, 10.807, 0.85], [12.633, 8.487, 8.028], [8.449, 6.715, 12.494], [12.314, 7.207, 13.629], [7.666, 12.443, 12.266], [11.216, 12.166, 9.959], [6.157, 9.669, 4.96], [4.694, 6.167, 3.408], [0.648, 2.475, 13.358], [0.096, 8.878, 13.419], [1.824, 4.319, 4.205], [4.433, 11.488, 5.803], [5.925, 1.128, 10.742], [11.545, 0.536, 7.373], [9.621, 2.079, 4.482], [5.011, 8.575, 3.065], [0.831, 13.924, 1.68], [6.78, 7.246, 7.887], [9.964, 8.048, 14.012]], "Sb": [[6.554, 11.134, 0.481], [7.625, 11.053, 8.386], [1.949, 12.731, 3.771], [9.201, 8.312, 8.479], [11.546, 9.477, 10.391], [3.631, 4.507, 0.162], [11.632, 13.826, 12.053], [3.027, 6.284, 7.955], [11.17, 11.549, 1.336], [11.553, 9.248, 3.036], [6.497, 8.309, 0.837], [12.058, 5.969, 11.196], [2.04, 0.032, 6.956], [5.593, 6.438, 12.356], [8.997, 7.847, 2.478], [0.879, 10.128, 3.176], [10.443, 10.512, 5.382], [0.051, 4.366, 7.438], [2.48, 1.696, 9.195], [11.253, 4.405, 7.055], [5.231, 1.896, 8.222], [4.555, 8.732, 8.259], [7.532, 9.913, 11.059], [10.814, 7.684, 6.182], [13.223, 13.087, 4.61], [11.933, 3.412, 4.412], [2.767, 8.194, 13.664], [13.124, 5.281, 1.341]], "Se": [[4.961, 4.921, 10.351], [2.002, 1.88, 1.201], [2.52, 5.93, 2.187], [5.344, 12.941, 11.445], [6.993, 7.411, 5.509], [10.17, 10.364, 13.31], [1.882, 13.67, 10.672], [5.905, 0.435, 0.852], [4.237, 2.196, 12.168], [0.824, 12.58, 13.81], [13.429, 2.508, 10.015], [12.593, 12.499, 8.065], [0.539, 9.566, 7.193], [3.264, 1.916, 5.699], [7.772, 3.021, 5.695], [10.235, 13.971, 5.32], [6.325, 4.795, 2.314], [9.026, 13.085, 9.446], [4.017, 5.006, 5.369], [9.223, 4.619, 13.615], [12.401, 3.011, 0.069], [13.967, 10.219, 11.333], [5.87, 13.364, 4.768], [5.167, 12.117, 8.139], [8.554, 4.319, 9.679], [10.991, 5.264, 2.787], [1.465, 4.638, 12.758], [13.739, 1.127, 6.101], [3.518, 10.131, 12.087], [12.67, 0.302, 2.437], [1.628, 7.227, 10.122], [7.926, 1.552, 11.929], [8.118, 12.008, 2.367], [8.474, 1.766, 2.434], [4.192, 11.698, 1.569], [0.231, 6.061, 5.321]]}}, "run_times": ["melt and quench on a learned NEP in LAMMPS, and an anneal on PET-MAD-S 1.6, 6 runs (100 atoms): 1,211 to 1,257 s each on 4 vCPUs (AMD EPYC).", "r²SCAN+rVV10 relaxation in VASP, 6 runs (100 atoms): 435 to 1,268 s each on 16 vCPUs (AMD EPYC, Intel Xeon).", "r²SCAN response to a field in VASP, 3 runs (100 atoms): 2,623 to 3,209 s each on 16 vCPUs (AMD EPYC, Intel Xeon).", "r²SCAN+rVV10 elastic constants in VASP, 5 runs (100 atoms): 628 to 891 s each on 16 vCPUs (AMD EPYC).", "HSE06 levels in VASP, 4 runs (100 atoms): 99 to 240 s each on 16 vCPUs (AMD EPYC, Intel Xeon).", "r²SCAN optical spectrum in VASP, 4 runs (100 atoms): 423 to 881 s each on 16 vCPUs (AMD EPYC, Intel Xeon).", "r²SCAN response to a field in VASP, with no result: 192 s on 16 vCPUs (AMD EPYC).", "r²SCAN+rVV10 force constants in VASP, 2 runs (100 atoms): 438 to 889 s each on 16 vCPUs (AMD EPYC).", "r²SCAN+rVV10 elastic constants in VASP, with no result: 1,070 s on 16 vCPUs (AMD EPYC)."]}